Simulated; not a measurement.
{"film": "amorphous In–Ga–Zn oxide (In:Ga:Zn = 2:1:3)", "defect": "one H in an oxygen vacancy", "method": "Plane-wave PAW DFT in VASP 6.6.1, with the potentials In_d, Ga_d_GW, Zn, O and H, at 450 eV, in a periodic amorphous cell of about 72 metal atoms, made self-consistent at the one k-point (¼, ¼, ¼). Each run begins with a rough one in PBEsol, which in a charged cell gives a BRMIX warning, as it starts from neutral atoms. Every run is a single point at a structure that r²SCAN relaxed in our DFT code, in a cell that a learned potential had quenched. A defect's structure is a minimum from a search about one site. It needn't be the lowest there, nor its charge the stable one. The cell has one defect for about 100 O, and a uniform background cancels any charge. Its O are matched to the perfect film's by the least movement, which also names any vacant site, and a distance from the defect is from the nearest of that site and its H. r²SCAN and LAK are meta-GGAs, and HSE06 is a screened hybrid. A shift is a core electron's binding energy, as XPS sees it, less its element's mean in the perfect cell. An initial-state shift has no hole, and is that of the depth of r²SCAN's 1s level, for the metals too. A shift with the hole comes from the cost in total energy of taking an electron from one atom's O 1s, In 3d, Ga 2p or Zn 2p shell and out of the cell, while the valence electrons relax, without spin, and the atoms and the other core electrons are held. That cost less the 1s level's depth is set against its mean over eight O, or two atoms of that metal, drawn at random from the perfect cell, and the difference is added to the initial-state shift. A defect's cell is aligned with the perfect one on the levels of the half of the atoms that lie furthest from the defect. The atoms described are any hydroxyl's O, the nearest metal to any H on metal and, where electrons are trapped, the nearby metal or pair of metals whose spheres gain most s electrons in r²SCAN. Beside an H, those must also match the metals that hold the electrons in our DFT code. If that leaves no O or no metal, the most changed one is added, which is that within 4 Å whose 1s level the defect moves most, up or down. In, Ga and Zn count as bonded to O within 2.65, 2.35 and 2.5 Å, and to H within 2.45, 2.2 and 2.25, and H to O within 1.3.", "film's_making": "The film is modelled by 7 cubic, periodic and stoichiometric cells of 162 atoms, with no surface and no hydrogen of their own. A learned potential cooled each from a melt, at 10 K/ps from 1,900 to 700 K, at no pressure. 3 more of this film's cells were dropped for beginning to crystallise. r²SCAN relaxed the cells to zero pressure, though a cube keeps a shear stress of about 1 GPa, and aged them: it put a vacancy (neutral, and +2) or a proton at each O, or a hydride beside each metal atom, relaxed, undid that and relaxed again, and kept any form that was over 0.04 eV lower with no O–O or metal–metal bond. A wider search can still find lower ones. A sputtered or ALD film isn't made so, and its structure may differ.", "known_errors": "An initial-state shift can have the wrong sign beside a defect: in our first 450 or so defects, r²SCAN's hole added 0.4 to 1.0 eV at a hydroxyl, and took 0.3 to 1.0 eV from a metal with trapped electrons, 0.2 ± 0.1 from a hydride's metal and 0.1 ± 0.2 from an O beside a vacancy. Beside a charged defect that was alone, with no free carriers, the shifts would be roughly 0.2 eV higher for each positive charge and lower for each negative one, which can be 100% of them, and that isn't added. The few drawn atoms leave the zero of the shifts with a hole unsure by about 0.04 eV, or 8% of a shift of 0.5 eV. In five defects' cells, a cutoff of 600 eV or four k-points moved r²SCAN's shifts by at most 0.01 eV, or 2% of their mean size. Between gases, such shifts were within about 5% of those of PySCF with all electrons, though each metal had only two or three gases. No larger cell was tried, and no second code has repeated a film.", "lab_check": "Against hydroxyls' measured O 1s shifts in eight crystalline hydroxides and oxyhydroxides, r²SCAN's were 14% (0.16 eV) off on average, mostly too small, which passes our bar of 25%. LAK's and HSE06's were 12% off. In amorphous InGaZnO₄, ZnGa₂O₄ and ZnAl₂O₄, seven separations of O 1s from a metal's line, less the same in that metal's own oxide, were 92% (0.23 eV) off in r²SCAN, which misses that bar, though the sources themselves scatter by 0.1 to 0.3 eV. The shifts of metal–metal bonds in GaSe and InSe had the right sign and were 33% too small, but are too few for a test. No shift at a vacancy or a hydride was checked.", "series": "XPS shifts: single H atoms in oxygen vacancies in amorphous In–Ga–Zn oxide (In:Ga:Zn = 2:1:3)", "cell": {"name": "cell 1, site 112", "atoms_with_no_defect": "In24 Ga12 Zn36 O90", "side_Å": 12.56, "film's_density_g/cm³": 6.06}, "charge": "+1", "hydrogen_is": "H on metal", "metals_about_the_vacant_site_in_the_perfect_film": "In2GaZn", "atoms_within_4_Å_of_the_defect_or_described_below,_by_their_numbers_in_this_cell,_xyz_in_Å": "the vacant site: 0.24 -0.07 0.19; H 161: 0.00 0.00 0.00; In 9: -1.00 0.80 -1.32; In 3: 0.10 -2.34 -0.02; Ga 34: -1.06 0.26 2.05; O 129: -0.62 -1.54 1.89; O 98: -0.88 -1.90 -1.83; O 150: -2.03 1.58 1.16; O 95: 0.30 1.16 2.81; O 100: 2.59 -1.11 -1.20; O 157: 0.51 0.46 -2.87; Zn 54: 3.10 0.57 -0.35; O 133: -0.16 2.85 -1.21; O 103: -2.90 -0.17 -1.43; Zn 44: 2.21 0.66 2.83; Ga 30: 2.25 -0.09 -2.73; O 148: 3.39 1.12 1.39; O 80: 1.67 -3.26 1.01; Zn 36: 1.63 2.62 -1.95; Zn 68: 0.87 -1.92 3.33; Ga 33: -2.73 -1.98 -1.56; Zn 45: -1.21 3.19 1.92; O 156: 2.76 -1.27 3.04", "atoms": [{"line": "O 1s of atom 129", "is": "the most changed O within 4 Å", "neighbours_(and_how_many_O_each_metal_has)": "Ga at 1.86 Å (4 O), Zn at 2.11 Å (4 O), Zn at 2.13 Å (4 O), In at 2.19 Å (5 O)", "from_the_defect_Å": 2.4, "in_the_perfect_film": "Ga at 1.89 Å (5 O), Zn at 2.02 Å (4 O), Zn at 2.06 Å (4 O), In at 2.20 Å (6 O)", "moved_from_there_Å": 0.18, "initial-state_shift_in_r²SCAN_eV": 0.54, "of_which_the_change_from_the_perfect_film_eV": 0.43, "shift_with_the_hole_eV": {"r²SCAN": 0.46, "LAK": 0.46, "HSE06": 0.48}}, {"line": "In 3d of atom 9", "is": "the nearest metal to an H on metal", "neighbours": "O at 2.14, 2.19, 2.21 and 2.27 Å; H at 1.84 Å; nearest metal Ga at 3.13 Å", "from_the_defect_Å": 1.84, "in_the_perfect_film": "O at 2.14, 2.14, 2.20, 2.22 and 2.28 Å; nearest metal Ga at 3.13 Å", "moved_from_there_Å": 0.03, "initial-state_shift_in_r²SCAN_eV": 0.41, "of_which_the_change_from_the_perfect_film_eV": 0.1, "shift_with_the_hole_eV": {"r²SCAN": 0.23, "LAK": 0.24, "HSE06": 0.25}}], "other_atoms_within_4_Å": {"columns": "the atom (and its neighbours), its distance from the defect in Å, its initial-state shift in r²SCAN, and the change in that from the perfect film, in eV", "rows": ["In 3 (5 O and 1 H, was 6 O) 2.28 0.48 0.28", "Ga 34 (4 O, was 5 O) 2.29 0.06 0.22", "O 98 (In2Ga) 2.78 0.23 0.18", "O 150 (GaZn2) 2.82 0.25 0.08", "O 95 (InGaZn) 2.89 0.07 0.16", "O 100 (InGaZn) 2.93 0.19 0.04", "O 157 (In2Ga) 2.96 -0.30 0.08", "Zn 54 (4 O, was 3 O) 2.99 0.57 -0.36", "O 133 (In2GaZn) 3.10 -0.02 0.01", "O 103 (InGaZn) 3.24 -0.15 0.08", "Zn 44 (4 O) 3.38 0.10 -0.01", "Ga 30 (4 O) 3.54 0.06 0.20", "O 148 (InZn3) 3.58 0.52 0.03", "O 80 (In2Ga2) 3.59 -0.15 0.07", "Zn 36 (4 O) 3.65 0.33 0.10", "Zn 68 (4 O) 3.69 0.12 0.07", "Ga 33 (4 O) 3.72 -0.13 0.05", "Zn 45 (4 O) 3.92 -0.03 -0.04", "O 156 (In2Zn2) 3.99 0.24 -0.07"]}, "initial-state_shifts_in_r²SCAN_of_the_cell's_89_O": {"mean_change_from_the_perfect_film_of_the_11_within_4_Å_eV": 0.1, "greatest_eV": {"here": 0.62, "at_the_same_sites_in_the_perfect_film": 0.59}, "number_over_+0.8_eV": {"here": 0, "at_the_same_sites_in_the_perfect_film": 0}}, "rough_addition_to_the_shifts_beside_the_defect_if_it_were_alone,_with_no_background_or_free_carriers,_as_a_point_charge_in_the_film's_calculated_static_permittivity_eV": 0.18, "mean_seconds_for_one_hole_on_16_vCPUs,_with_the_last_two_starting_from_r²SCAN's_orbitals": {"the start in PBEsol": 272, "r²SCAN": 464, "LAK": 578, "HSE06": 2951}, "run_times": ["r²SCAN ground state, with core levels and field gradients, in VASP, 2 runs (162 atoms): 522 to 709 s each on 16 vCPUs (AMD EPYC).", "single points with a core hole in r²SCAN, then LAK, then HSE06, in VASP, 2 runs (162 atoms): 4,167 to 4,366 s each on 16 vCPUs (AMD EPYC).", "LAK ground state, with core levels and field gradients, in VASP (162 atoms): 687 s on 16 vCPUs (AMD EPYC).", "HSE06 ground state, with core levels and field gradients, in VASP (162 atoms): 2,746 s on 16 vCPUs (Intel Xeon)."]}